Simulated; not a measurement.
{"formula": "Zn2FeV3O8", "space_group": "R-3m", "property": "effective masses", "method": {"name": "r²SCAN+U without spin–orbit coupling or phonons, as the bare bands' conductivity masses, averaged over each edge's carriers at 300 K", "program": "The DFT code and BoltzTraP2 26.3.1"}, "notes": ["A carrier's mass is the harmonic mean over directions.", "The distance to the next band is the least at one k-point, among the states within 0.1 eV of the edge.", "A density-of-states mass is that of one band with both spins which would hold as many carriers.", "The moments are held in their order, which a real crystal may have lost at 300 K. Another order, even of nearly the same energy, can halve or double a heavy mass.", "These masses can depend strongly on the U, and with the same U two codes differed by a quarter in one of our tests. Real carriers in such a crystal may hop as small polarons, which are left out.", "Coordinates of k are in the reciprocal axes of the conventional cell.", "The remaining notes are on the crystal's structure and ground state.", "In our tests on oxides, the gap in r²SCAN with a U missed measured ones by 0.5 eV on average, and was about as often too wide as too narrow.", "r²SCAN+U can choose the wrong magnetic order, or give one to a crystal that really has none."], "caution": "Some of these results are doubtful; see the notes after them.", "structure": {"cell": {"a": 5.951, "c": 14.595}, "sites": [["Zn", "6c", 0, 0, 0.3758], ["Fe", "3a", 0, 0, 0], ["V", "9d", 0.5, 0, 0.5], ["O", "6c", 0, 0, 0.2387], ["O", "18h", 0.1539, 0.8461, 0.0867]], "relaxed_in": "r²SCAN+U (U = 2.5 eV on Fe and 1 eV on V)", "starting_structure": "a guess, made by putting other elements into another crystal's structure, and relaxing or resizing it with learned potentials"}, "values": {"electron_mass_mₑ": 6.4, "electron_masses_by_direction_mₑ": {"in the ab plane": 7.0, "along c": 5.6}, "electron_density_of_states_mass_mₑ": 8.1, "effective_density_of_conduction_states_at_300_K_per_cm3": 5.8e+20, "conduction_bottom_at": "zone-boundary point k = (0.5, 0, 0.5)", "distance_to_the_next_conduction_band_of_its_spin_eV": 0.05, "distance_to_the_conduction_bottom_of_the_other_spin_eV": 0.91, "hole_mass_mₑ": 4.0, "hole_masses_by_direction_mₑ": {"in the ab plane": 5.7, "along c": 2.6}, "hole_density_of_states_mass_mₑ": 8.6, "effective_density_of_valence_states_at_300_K_per_cm3": 6.3e+20, "valence_top_at": "near k = (0, 0.3, 1.37)", "distance_to_the_next_valence_band_of_its_spin_eV": 0.25, "distance_to_the_valence_top_of_the_other_spin_eV": 1.34}, "ground_state": {"method": "r²SCAN+U", "program": "dft", "energy_above_hull_meV_per_atom": 1, "magnetic_order": "ferrimagnetic"}, "notes_on_the_results": {"notes": ["HSE06 puts the valence top at zone-boundary point k = (0, 0.5, 1), so the holes' masses may differ from these.", "The gap of these bands, 0.87 eV, is well under HSE06's, 2.18, but HSE06 can overstate the gaps of such compounds, so either may be the nearer."], "on_the_method": {"known_error": "We have no test on magnets or on bands as narrow as its electrons' and holes', whose masses depend strongly on the functional and the U, and whose real carriers often hop as small polarons."}}, "run_times": {"this_property": ["r²SCAN+U single point with band energies, 5 runs (14 atoms, 320 k-points, spin-polarised): from 15 s (bands at 44 k-points) to 32 s (bands at 320 k-points) on 16 vCPUs (AMD EPYC), summing to 2.1 min.", "r²SCAN+U single point with band energies (14 atoms, 320 k-points, bands at 2 k-points, spin-polarised): 17 s on 4 vCPUs (AMD EPYC).", "BoltzTraP2, band interpolation and Boltzmann transport (14 atoms, 6 bands, 447 irreducible k-points): 12 s on 4 vCPUs (AMD EPYC).", "Together these used 35 vCPU-minutes."]}}